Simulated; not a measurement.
{"formula": "CsRb2OsBr8", "space_group": "P-1", "property": "relaxed structure and formation energy", "method": {"name": "r²SCAN+rVV10", "program": "dft"}, "notes": ["DFT took every step of the relaxation. No distortion of lower symmetry was looked for, except any that an order of spins or orbitals brings, so the crystal may be unstable against one.", "The values with spin–orbit coupling rest on a further run, with no atom moved and the spins started along c. All the others leave it out.", "The hull is built from a list of measured and predicted phases of these elements, in the same method. Most of those were relaxed by a learned potential and then loosely by DFT, which in a few left the potential's cell as it was.", "In our tests the cohesive energies of 22 transition metals missed by 0.4 eV per atom on average, and a compound carries its elements' errors in proportion.", "The states at the Fermi level are averaged over about 0.1 eV.", "A label such as Br1 counts that element's sites, in the structure's order.", "The formation energy is relative to bcc Cs, bcc Rb, hcp Os and solid Br₂.", "Our list of phases has no other structure of this formula, so none was compared.", "Without a U, r²SCAN+rVV10 can turn an insulating oxide or halide with moments into a metal.", "The magnetic orders were compared without spin–orbit coupling, which is strong on Os, and can change which is lowest.", "r²SCAN+rVV10 can give a metal moments that are too large, or that the real one lacks, and can choose the wrong order."], "values": {"formation_energy_eV_per_atom": -1.095, "energy_above_hull_meV_per_atom": 82, "cohesive_energy_eV_per_atom": 3.0, "band_gap_eV": 0.0, "states_at_fermi_level_per_eV_per_atom": 0.49, "unenhanced_sommerfeld_coefficient_mJ_per_K2_per_mol_of_atoms": 1.16, "density_g_per_cm3": 4.55, "volume_Å3_per_atom": 34.5, "magnetic_order": "antiferromagnetic", "kind_of_order_is_decided_in_this_method": true, "net_moment_μB_per_formula_unit": 0.0, "formation_energy_with_spin_orbit_eV_per_atom": -1.1, "band_gap_with_spin_orbit_eV": 0.0, "states_at_fermi_level_with_spin_orbit_per_eV_per_atom": 0.5, "dimensions_of_bonding": 3, "is_polar": false, "nearest_neighbours_Å": {"Os–Br": 2.47, "Br–Br": 3.28, "Rb–Br": 3.36, "Cs–Br": 3.57}, "neighbours": {"Cs": "8 Br at 3.57 to 4.03 Å [2 more Br at 4.42 Å]", "Rb": "9 Br at 3.36 to 3.77 Å", "Os": "6 Br (2 at 2.47, 2 at 2.49 and 2 at 2.50 Å) [OsBr₆ octahedron]", "Br1": "1 Os at 2.49 Å and 3 Rb (1 at 3.44, 1 at 3.48 and 1 at 3.51 Å)", "Br2 and Br4": "1 Os at 2.47 to 2.50 Å, 2 Rb at 3.49 to 3.77 Å and 1 Cs at 3.67 to 3.71 Å", "Br3": "1 Br at 3.28 Å, 2 Rb at 3.36 and 3.42 Å and 2 Cs at 3.57 and 4.03 Å"}, "lowest_mixture_of_other_formulas": [{"formula": "Cs2OsBr6", "space_group": "I4/mmm", "share_of_atoms": 0.375, "formation_energy_eV_per_atom": -1.138, "structure_is_by_analogy": true}, {"formula": "Rb2OsBr6", "space_group": "Fm-3m", "share_of_atoms": 0.375, "formation_energy_eV_per_atom": -1.087, "structure_is_by_analogy": true}, {"formula": "RbBr3", "space_group": "Pnma", "share_of_atoms": 0.167, "formation_energy_eV_per_atom": -1.063, "structure_is_by_analogy": true}, {"formula": "RbBr", "space_group": "Pm-3m", "share_of_atoms": 0.083, "formation_energy_eV_per_atom": -1.985, "structure_is_from": "the Materials Project"}], "energy_above_that_mixture_meV_per_atom": 82, "lower_form_from_a_second_start": {"space_group": "P2/m", "cell": {"a": 6.033, "b": 7.12, "c": 9.578, "beta": 105.47}, "sites": [["Cs", "1a", 0, 0, 0], ["Rb", "2n", 0.3471, 0.5, 0.6815], ["Os", "1c", 0, 0, 0.5], ["Br", "2m", 0.3455, 0, 0.7154], ["Br", "2n", 0.2462, 0.5, 0.0043], ["Br", "4o", 0.1666, 0.2448, 0.3723]]}}, "structure": {"cell": {"a": 6.701, "b": 6.87, "c": 9.614, "alpha": 84.89, "beta": 75.45, "gamma": 75.19}, "sites": [["Cs", "1a", 0, 0, 0], ["Rb", "2i", 0.4082, 0.381, 0.3034], ["Os", "1b", 0, 0, 0.5], ["Br", "2i", 0.11, 0.6581, 0.6085], ["Br", "2i", 0.2342, 0.1163, 0.6187], ["Br", "2i", 0.2524, 0.4743, 0.9929], ["Br", "2i", 0.2965, 0.908, 0.2818]], "relaxed_in": "r²SCAN+rVV10", "before_relaxation": {"source": "a calculated one from the Alexandria database", "space_group": "P-1", "cell": {"a": 6.894, "b": 7.085, "c": 10.248, "alpha": 80.55, "beta": 76.38, "gamma": 74.96}, "sites": [["Cs", "1a", 0, 0, 0], ["Rb", "2i", 0.4011, 0.4052, 0.2989], ["Os", "1b", 0, 0, 0.5], ["Br", "2i", 0.1164, 0.651, 0.5958], ["Br", "2i", 0.2376, 0.0977, 0.6124], ["Br", "2i", 0.2539, 0.4838, 0.9934], ["Br", "2i", 0.2767, 0.9408, 0.292]]}}, "notes_on_the_results": {"notes": ["Started from a learned potential's guess instead, DFT relaxes the crystal into another form, with space group P2/m and 33.04 Å³ per atom, which is 29 meV per atom lower, and which the energy above the hull doesn't count. That form is antiferromagnetic, with moments of up to 1.24 μB within atomic spheres.", "Neighbours in that form: Cs has 12 Br (10 at 3.85 and 2 at 4.16 Å) [distorted CsBr₁₂ icosahedron]. Rb has 10 Br at 3.31 to 3.60 Å. Os has 6 Br (4 at 2.49 and 2 at 2.51 Å) [OsBr₆ octahedron]. Br1 has 1 Os at 2.51 Å, 2 Rb at 3.57 Å and 2 Cs at 3.85 and 4.16 Å. Br2 has 2 Br at 2.95 and 3.08 Å, 2 Rb at 3.31 and 3.34 Å and 2 Cs at 3.85 Å. Br3 has 1 Os at 2.49 Å, 3 Rb (1 at 3.40, 1 at 3.51 and 1 at 3.60 Å) and 1 Cs at 3.85 Å.", "The other values and the later notes are of the crystal, and not of that form.", "The RbBr in the mixture lies 3 meV per atom below its usual form, which is in space group Fm-3m (COD 9009737)."], "on_the_method": {"known_error": "On compounds with a large volume per atom in our tests, it missed measured formation enthalpies by 0.06 eV per atom and volumes by 1.7% on average. Its competing phases and elements may have used any of our builds. Put on one zero, their energies agreed within 0.13 meV per atom in nine of ten, but about one magnetic run in fifty ended in another state."}}, "run_times": {"relaxation_and_ground_state": ["The learned potential PET-MAD, first guess at the structure, which DFT may not use (12 atoms): 18 s on 4 vCPUs (AMD EPYC).", "r²SCAN+rVV10 single point, 38 runs: from 6 s (12 atoms, 60 k-points, spin-polarised, light settings) to 1.7 min (24 atoms, 128 k-points, spin-polarised) on 16 vCPUs, summing to 17 min.", "r²SCAN+rVV10 relaxation, 9 runs (spin-polarised): from 45 s (12 atoms, 32 k-points, 7 steps) to 2.3 min (12 atoms, 120 k-points, 8 steps) on 16 vCPUs (Intel Xeon), summing to 14 min.", "r²SCAN+rVV10 single point with band energies (24 atoms, 128 k-points, bands at 175 k-points, spin-polarised): 3.3 min on 16 vCPUs (Intel Xeon).", "r²SCAN+rVV10 single point with density of states (24 atoms, 36 k-points, 288-point k-mesh for the density of states, spin-polarised): 80 s on 16 vCPUs (Intel Xeon).", "r²SCAN+rVV10+SOC single point with density of states (24 atoms, 36 k-points, 288-point k-mesh for the density of states): 5.2 min on 16 vCPUs (Intel Xeon).", "Together these used 11 vCPU-hours."]}}